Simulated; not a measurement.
{"series": "Responses to fields and strains: ZrO2 with n Sc on cation sites and n V on cation sites, in a cell of 32 formula units, stress-free", "what_changes": "the number n", "about": "These values are gathered from the members' own records, and the series may have further members that aren't given here. A pair of members is compared in the methods that have both. The methods disagree on it if two put it in opposite orders, each by more than any stated margin, and it's otherwise too close to tell if one is within that margin. Signs are counted likewise. A percentage is null where the mean size is within the margin. Agreement between methods doesn't show that they're right.", "quantities": [{"quantity": "the polar phase's mean static permittivity", "methods_and_checks": ["DFT, for one domain at 0 K, from structures that the learned potential PET-MAD proposed. Each functional has its own relaxations. Against measurements, the static permittivity of stress-free cells in r²SCAN+rVV10 had errors of −31 to +145% (8 values) in HfO2 and its alloys and −11 to +27% (6 values) in ZrO2 and its alloys."], "members": [{"member": "n = 0 (Zr32O64)", "r²SCAN+rVV10": 25.0, "r²SCAN": 25.8, "PBEsol": 26.4, "LDA": 24.5, "HSE06": 24.8}, {"member": "n = 1 (Zr30ScVO64)", "r²SCAN+rVV10": 27.6, "r²SCAN": 28.2, "PBEsol": 29.6, "LDA": 27.5, "HSE06": 27.0}, {"member": "n = 2 (Zr28Sc2V2O64)", "note": "In HSE06 the polar cell lies 25% of the way from the pure phase to the tetragonal phase, so its piezoelectric constants can be far from an undistorted one's.", "r²SCAN+rVV10": 32.2, "r²SCAN": 32.5, "PBEsol": 36.2, "LDA": 34.7, "HSE06": 31.3}, {"member": "n = 3 (Zr26Sc3V3O64)", "note": "Its own record lists a doubt. The polar phase's ions don't respond linearly to fields of ±1 MV/cm in r²SCAN+rVV10, so its linear values may hold only for much smaller ones.", "r²SCAN+rVV10": 33.3, "r²SCAN": 32.4, "PBEsol": 32.8, "LDA": 32.8, "HSE06": 30.8}], "agreement": {"margin": 0.3, "all methods": {"on_each_member's_sign": {"agree": 4, "disagree": 0}, "on_each_pair's_order": {"agree": 5, "disagree": 1}}, "r²SCAN against r²SCAN+rVV10": {"on_each_member's_sign": {"agree": 4, "disagree": 0}, "on_each_pair's_order": {"agree": 5, "disagree": 0, "too_close_to_tell": 1}, "mean_difference": 0.2, "mean_absolute_difference_as_percent_of_the_mean_size": 2.2, "mean_absolute_difference_in_changes_between_members_as_percent_of_their_mean_size": 18.3}, "PBEsol against r²SCAN+rVV10": {"on_each_member's_sign": {"agree": 4, "disagree": 0}, "on_each_pair's_order": {"agree": 5, "disagree": 1}, "mean_difference": 1.72, "mean_absolute_difference_as_percent_of_the_mean_size": 6.7, "mean_absolute_difference_in_changes_between_members_as_percent_of_their_mean_size": 47.8}, "LDA against r²SCAN+rVV10": {"on_each_member's_sign": {"agree": 4, "disagree": 0}, "on_each_pair's_order": {"agree": 5, "disagree": 1}, "mean_difference": 0.35, "mean_absolute_difference_as_percent_of_the_mean_size": 3.0, "mean_absolute_difference_in_changes_between_members_as_percent_of_their_mean_size": 31.9}, "HSE06 against r²SCAN+rVV10": {"on_each_member's_sign": {"agree": 4, "disagree": 0}, "on_each_pair's_order": {"agree": 5, "disagree": 1}, "mean_difference": -1.05, "mean_absolute_difference_as_percent_of_the_mean_size": 3.6, "mean_absolute_difference_in_changes_between_members_as_percent_of_their_mean_size": 24.4}}}, {"quantity": "the polar phase's e33, in C/m²", "methods_and_checks": ["DFT, for one domain at 0 K, from structures that the learned potential PET-MAD proposed. Each functional has its own relaxations. Signs are for an axis along the polarisation, as counted from the fluorite structure. This quantity wasn't checked against measurements in HfO2 or ZrO2."], "members": [{"member": "n = 0 (Zr32O64)", "r²SCAN+rVV10": -1.66, "r²SCAN": -1.48, "PBEsol": -1.56, "LDA": -1.78, "HSE06": -1.41}, {"member": "n = 1 (Zr30ScVO64)", "r²SCAN+rVV10": -1.74, "r²SCAN": -1.59, "PBEsol": -1.64, "LDA": -1.85, "HSE06": -1.51}, {"member": "n = 2 (Zr28Sc2V2O64)", "note": "In HSE06 the polar cell lies 25% of the way from the pure phase to the tetragonal phase, so its piezoelectric constants can be far from an undistorted one's.", "r²SCAN+rVV10": -2.24, "r²SCAN": -1.8, "PBEsol": -2.29, "LDA": -2.3, "HSE06": -1.52}, {"member": "n = 3 (Zr26Sc3V3O64)", "note": "Its own record lists a doubt. The polar phase's ions don't respond linearly to fields of ±1 MV/cm in r²SCAN+rVV10, so its linear values may hold only for much smaller ones.", "r²SCAN+rVV10": -0.89, "r²SCAN": -0.63, "PBEsol": -1.02, "LDA": -3.17, "HSE06": -0.57}], "agreement": {"margin": 0.015, "all methods": {"on_each_member's_sign": {"agree": 4, "disagree": 0}, "on_each_pair's_order": {"agree": 2, "disagree": 3, "too_close_to_tell": 1}}, "r²SCAN against r²SCAN+rVV10": {"on_each_member's_sign": {"agree": 4, "disagree": 0}, "on_each_pair's_order": {"agree": 6, "disagree": 0}, "mean_difference": 0.258, "mean_absolute_difference_as_percent_of_the_mean_size": 15.8, "mean_absolute_difference_in_changes_between_members_as_percent_of_their_mean_size": 23.0}, "PBEsol against r²SCAN+rVV10": {"on_each_member's_sign": {"agree": 4, "disagree": 0}, "on_each_pair's_order": {"agree": 6, "disagree": 0}, "mean_difference": 0.005, "mean_absolute_difference_as_percent_of_the_mean_size": 5.8, "mean_absolute_difference_in_changes_between_members_as_percent_of_their_mean_size": 20.3}, "LDA against r²SCAN+rVV10": {"on_each_member's_sign": {"agree": 4, "disagree": 0}, "on_each_pair's_order": {"agree": 3, "disagree": 3}, "mean_difference": -0.642, "mean_absolute_difference_as_percent_of_the_mean_size": 39.4, "mean_absolute_difference_in_changes_between_members_as_percent_of_their_mean_size": 161.5}, "HSE06 against r²SCAN+rVV10": {"on_each_member's_sign": {"agree": 4, "disagree": 0}, "on_each_pair's_order": {"agree": 5, "disagree": 0, "too_close_to_tell": 1}, "mean_difference": 0.38, "mean_absolute_difference_as_percent_of_the_mean_size": 23.3, "mean_absolute_difference_in_changes_between_members_as_percent_of_their_mean_size": 37.3}}}, {"quantity": "the polar phase's d33 with its plane clamped, in pm/V", "methods_and_checks": ["DFT, for one domain at 0 K, from structures that the learned potential PET-MAD proposed. Each functional has its own relaxations. Signs are for an axis along the polarisation, as counted from the fluorite structure. This quantity wasn't checked against measurements in HfO2 or ZrO2."], "members": [{"member": "n = 0 (Zr32O64)", "r²SCAN+rVV10": -4.43, "r²SCAN": -3.9, "PBEsol": -4.29, "LDA": -4.76, "HSE06": -3.56}, {"member": "n = 1 (Zr30ScVO64)", "r²SCAN+rVV10": -4.73, "r²SCAN": -4.3, "PBEsol": -4.59, "LDA": -5.06, "HSE06": -3.98}, {"member": "n = 2 (Zr28Sc2V2O64)", "note": "In HSE06 the polar cell lies 25% of the way from the pure phase to the tetragonal phase, so its piezoelectric constants can be far from an undistorted one's.", "r²SCAN+rVV10": -6.46, "r²SCAN": -5.22, "PBEsol": -6.95, "LDA": -6.62, "HSE06": -4.28}, {"member": "n = 3 (Zr26Sc3V3O64)", "note": "Its own record lists a doubt. The polar phase's ions don't respond linearly to fields of ±1 MV/cm in r²SCAN+rVV10, so its linear values may hold only for much smaller ones.", "r²SCAN+rVV10": -2.55, "r²SCAN": -2.02, "PBEsol": -3.13, "LDA": -12.63, "HSE06": -1.78}], "agreement": {"margin": 0.05, "all methods": {"on_each_member's_sign": {"agree": 4, "disagree": 0}, "on_each_pair's_order": {"agree": 3, "disagree": 3}}, "r²SCAN against r²SCAN+rVV10": {"on_each_member's_sign": {"agree": 4, "disagree": 0}, "on_each_pair's_order": {"agree": 6, "disagree": 0}, "mean_difference": 0.683, "mean_absolute_difference_as_percent_of_the_mean_size": 15.0, "mean_absolute_difference_in_changes_between_members_as_percent_of_their_mean_size": 20.2}, "PBEsol against r²SCAN+rVV10": {"on_each_member's_sign": {"agree": 4, "disagree": 0}, "on_each_pair's_order": {"agree": 6, "disagree": 0}, "mean_difference": -0.198, "mean_absolute_difference_as_percent_of_the_mean_size": 7.4, "mean_absolute_difference_in_changes_between_members_as_percent_of_their_mean_size": 23.2}, "LDA against r²SCAN+rVV10": {"on_each_member's_sign": {"agree": 4, "disagree": 0}, "on_each_pair's_order": {"agree": 3, "disagree": 3}, "mean_difference": -2.73, "mean_absolute_difference_as_percent_of_the_mean_size": 60.0, "mean_absolute_difference_in_changes_between_members_as_percent_of_their_mean_size": 247.4}, "HSE06 against r²SCAN+rVV10": {"on_each_member's_sign": {"agree": 4, "disagree": 0}, "on_each_pair's_order": {"agree": 6, "disagree": 0}, "mean_difference": 1.14, "mean_absolute_difference_as_percent_of_the_mean_size": 25.2, "mean_absolute_difference_in_changes_between_members_as_percent_of_their_mean_size": 36.5}}}, {"quantity": "the tetragonal phase's mean static permittivity", "methods_and_checks": ["DFT, for one domain at 0 K, from structures that the learned potential PET-MAD proposed. Each functional has its own relaxations. Against measurements, the static permittivity of stress-free cells in r²SCAN+rVV10 had errors of −31 to +145% (8 values) in HfO2 and its alloys and −11 to +27% (6 values) in ZrO2 and its alloys."], "members": [{"member": "n = 0 (Zr32O64)", "r²SCAN+rVV10": 48.7, "r²SCAN": 56.8, "PBEsol": 51.5, "LDA": 40.2, "HSE06": 52.3}, {"member": "n = 1 (Zr30ScVO64)", "r²SCAN+rVV10": 42.4, "r²SCAN": 48.1, "PBEsol": 45.2, "LDA": 35.9, "HSE06": 45.6}, {"member": "n = 2 (Zr28Sc2V2O64)", "note": "In r²SCAN, PBEsol and HSE06 the tetragonal cell has distorted with the cell's own period, and only 71 to 79% of the Hf and Zr that could have eight bonds keep them. That can halve its permittivity. The other methods are in a less distorted form. In r²SCAN+rVV10 the tetragonal cell would deform if it were wholly free, so its permittivity is only that of a held cell. The other methods weren't tested for that.", "PBEsol": 44.7, "LDA": 38.0}, {"member": "n = 3 (Zr26Sc3V3O64)", "note": "In HSE06 the tetragonal cell has distorted with the cell's own period, and only 77% of the Hf and Zr that could have eight bonds keep them. That can halve its permittivity. The other methods are in a less distorted form. In r²SCAN+rVV10 the tetragonal cell would deform if it were wholly free, so its permittivity is only that of a held cell. The other methods weren't tested for that.", "PBEsol": 51.8, "LDA": 38.9}]}, {"quantity": "the monoclinic phase's mean static permittivity", "methods_and_checks": ["DFT, for one domain at 0 K, from structures that the learned potential PET-MAD proposed. Each functional has its own relaxations. Against measurements, the static permittivity of stress-free cells in r²SCAN+rVV10 had errors of −31 to +145% (8 values) in HfO2 and its alloys and −11 to +27% (6 values) in ZrO2 and its alloys."], "members": [{"member": "n = 0 (Zr32O64)", "r²SCAN+rVV10": 19.8, "r²SCAN": 20.1, "PBEsol": 20.6, "LDA": 19.5, "HSE06": 19.2}, {"member": "n = 1 (Zr30ScVO64)", "r²SCAN+rVV10": 20.9, "r²SCAN": 21.2, "PBEsol": 22.1, "LDA": 20.7, "HSE06": 20.4}, {"member": "n = 2 (Zr28Sc2V2O64)", "r²SCAN+rVV10": 21.7, "r²SCAN": 21.9, "PBEsol": 23.0, "LDA": 23.4, "HSE06": 21.1}, {"member": "n = 3 (Zr26Sc3V3O64)", "r²SCAN+rVV10": 22.8, "r²SCAN": 22.9, "PBEsol": 24.0, "LDA": 23.5, "HSE06": 22.1}], "agreement": {"margin": 0.2, "all methods": {"on_each_member's_sign": {"agree": 4, "disagree": 0}, "on_each_pair's_order": {"agree": 5, "disagree": 0, "too_close_to_tell": 1}}, "r²SCAN against r²SCAN+rVV10": {"on_each_member's_sign": {"agree": 4, "disagree": 0}, "on_each_pair's_order": {"agree": 6, "disagree": 0}, "mean_difference": 0.225, "mean_absolute_difference_as_percent_of_the_mean_size": 1.1, "mean_absolute_difference_in_changes_between_members_as_percent_of_their_mean_size": 7.1}, "PBEsol against r²SCAN+rVV10": {"on_each_member's_sign": {"agree": 4, "disagree": 0}, "on_each_pair's_order": {"agree": 6, "disagree": 0}, "mean_difference": 1.13, "mean_absolute_difference_as_percent_of_the_mean_size": 5.3, "mean_absolute_difference_in_changes_between_members_as_percent_of_their_mean_size": 15.3}, "LDA against r²SCAN+rVV10": {"on_each_member's_sign": {"agree": 4, "disagree": 0}, "on_each_pair's_order": {"agree": 5, "disagree": 0, "too_close_to_tell": 1}, "mean_difference": 0.475, "mean_absolute_difference_as_percent_of_the_mean_size": 3.4, "mean_absolute_difference_in_changes_between_members_as_percent_of_their_mean_size": 70.4}, "HSE06 against r²SCAN+rVV10": {"on_each_member's_sign": {"agree": 4, "disagree": 0}, "on_each_pair's_order": {"agree": 6, "disagree": 0}, "mean_difference": -0.6, "mean_absolute_difference_as_percent_of_the_mean_size": 2.8, "mean_absolute_difference_in_changes_between_members_as_percent_of_their_mean_size": 6.1}}}]}